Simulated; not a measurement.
{"step": "Sc(N(CH3)2)3* → Sc(N(CH3)2)2* + N(CH3)2*", "face": "ScSi(010)", "about": "Part of a network of reactions for the thermal atomic layer deposition of ScSi on itself. The slab was cut from the crystal at rev-vdW-DF2's lattice (a = 3.975, b = 9.870, c = 3.658 Å), and is 7.6 Å thick, with its lowest 50% of atoms held and Sc and Si outermost. In rev-vdW-DF2 it had the lowest surface energy of 26 endings of 9 low-index faces that aren't polar, each in its smallest cell, at chemical potentials midway between those of the film's equilibria with its two neighbouring solids. In rev-vdW-DF2's tests of this slab with Cl, CO and an adatom, a finer k-mesh than the energies' moved an energy of adsorption by up to 0.01 eV (0.6%), a wider cell (where the site was the same) by 0.007 eV (0.3%), and more held layers by 0.02 eV (1.1%), where the percentages are of those energies' mean size. Its low work function can bring the program's warning of density in the vacuum, but 7.5 Å more vacuum moved the energies of HN(CH₃)₂, CH₃ and Br by at most 0.001 eV (0.1% of their binding).", "method": "Plane-wave PAW DFT in our DFT code. rev-vdW-DF2 made the structures and vibrations, from starts that learned potentials proposed, and r²SCAN+rVV10, optB88-vdW and RPBE are single points on those structures. optB88-vdW is close kin to rev-vdW-DF2, so their agreement shows little, and RPBE has no dispersion, so it binds large fragments too weakly. A star marks what is adsorbed. Each fragment is alone in its cell on a clean face, where a film that grows is crowded and rough. Energies are electronic, with no zero-point energy unless they say so. The slab is Sc44Si44, with its lowest 44 atoms held, in a cell of 1.60 nm² by 25 Å, with a dipole correction. Its k-mesh is 2×2 shifted for structures and 2×2 shifted for energies, which are extrapolated from a Gaussian smearing of 0.2 eV. Each energy had a search for lower electronic states. rev-vdW-DF2's also tested for a magnet, and the other methods have spin only where it found one. Wavenumbers are with the slab held still, so by the reduced mass the stretch of a bond to one of its atoms is too low, by up to about half where that atom is much the lighter. Reactants and products are each at their lowest found, and apart, from runs that aren't among those timed here. For a metal complex that any cycle doses, a whole silane, H2, O2, O3 and N2O, that is only among the forms in which it lands from the gas. Free molecules and solids were relaxed in rev-vdW-DF2 too, in cells and meshes of their own, and each method has one cutoff for them and the slab. Atoms count as bonded within 1.22 times the sum of their covalent radii plus 0.1 Å, and hollows of different stacking aren't told apart.", "search": "The learned potential PET-MAD began 18 scans and 40 guesses with the bonds half made, and refined the lowest, which it also tried at 24 other places. Another learned potential climbed from 32 copies of the lowest tops. DFT tried 3 of the lowest paths, and a lower one may exist. Moves between sites and conformers are taken to be faster than the step. One calculator jumped between all these structures, which is the likely cause of any warning on its trajectory's energy.", "known_errors": ["Against 15 barriers of small molecules on Ru, Rh, Ir and NiAl, derived from measurements (three are those of functionals that match molecular beams, one of them RPBE), the mean absolute error was 0.41 eV (46% of the mean size) in rev-vdW-DF2, 0.50 (55%) in r²SCAN+rVV10, 0.35 (39%) in optB88-vdW and 0.16 (18%) in RPBE. On average rev-vdW-DF2 put the 7 from the gas 0.56 eV (77%) too low, the 5 splittings on the surface 0.29 eV (31%) too low and the 3 recombinations 0.28 eV (22%) too high. In rev-vdW-DF2, 29 differences between them of over 0.2 eV (0.87 on average) were 58% off, and 86% had the right sign. So rev-vdW-DF2 missed our pass mark (0.2 eV and 25%, with differences under 50% off and 85% right in sign). RPBE met it. Trends between faces are barely tested. No measured case had a halogen, a precursor or a large ligand, or was on Mo or a silicide.", "In all 26 whole reactions that were checked against tabulated enthalpies (of metal halides, carbonyls and RuO₄), all four methods put the way from the gaseous precursor to the film too far uphill, by a mean 1.6 to 1.9 eV a molecule (47% to 57% of the mean size). Their spread doesn't show this error, and how it's shared among the steps is unknown.", "A random 162 steps were searched again on PET-MAD alone, about three times as hard and from another seed. In rev-vdW-DF2 its top was over 0.1 eV lower (about 14% of a typical barrier) in 24, and that much higher in 11. Only 10 of the lower ones were converged saddles that lead to the products, and those were at most 0.5 eV lower.", "As a test of the program alone, VASP made r²SCAN+rVV10 single points on the same structures for 1099 steps of smaller fragments without spin. Its barriers differed from our DFT code's by a mean 0.004 eV (0.6% of their mean size), and by at most 0.03."], "outcome": "The top is a saddle that was converged on DFT's forces, with a negative curvature along its mode. DFT relaxations from its two sides gave the structures before and after it. Those could stop at 0.05 eV/Å, so either may be a shelf and no true minimum.", "top_above_the_reactants_eV": {"rev-vdW-DF2": 0.94, "r²SCAN+rVV10": 1.04, "optB88-vdW": 0.96, "RPBE": 0.82, "range": "0.22 eV, 23% of their mean size (0.10 eV without RPBE)"}, "top_above_the_free_molecule_eV": {"rev-vdW-DF2": -2.89, "r²SCAN+rVV10": -3.03, "optB88-vdW": -3.07, "RPBE": -0.87, "range": "2.20 eV, 89% of their mean size (0.18 eV without RPBE)", "signs": "agree"}, "reaction_energy_eV": {"rev-vdW-DF2": 0.78, "r²SCAN+rVV10": 0.79, "optB88-vdW": 0.81, "RPBE": 0.58, "range": "0.23 eV, 31% of their mean size (0.03 eV without RPBE)", "signs": "agree"}, "rates": {"about": "By transition-state theory, at kT/h over the highest in free energy of the top and the two sides, with no tunnelling, diffusion or count of equivalent paths. Where two fragments meet, a constant is per site, and is to be multiplied by both coverages. The adsorbate's atoms vibrate harmonically on a rigid slab, with imaginary modes and those under 50 cm⁻¹ raised to that, which understates the entropy of what is loosely bound.", "°C": [200, 300, 400], "forward": {"rev-vdW-DF2_zero_point_change_to_the_top_eV": -0.05, "rev-vdW-DF2_prefactor_over_the_top_at_300_°C_per_s": "8.7e+12", "log10_rate_constant_per_s": {"rev-vdW-DF2": [3.4, 5.1, 6.3], "r²SCAN+rVV10": [2.3, 4.2, 5.5], "optB88-vdW": [3.1, 4.9, 6.1], "RPBE": [4.6, 6.1, 7.1], "range": [2.3, 1.9, 1.6], "range_without_RPBE": [1.1, 0.9, 0.8]}}, "backward": {"rev-vdW-DF2_zero_point_change_to_the_top_eV": -0.02, "rev-vdW-DF2_prefactor_over_the_top_at_300_°C_per_s": "7.5e+12", "log10_rate_constant_per_s": {"rev-vdW-DF2": [11.4, 11.7, 11.9], "r²SCAN+rVV10": [10.4, 10.8, 11.1], "optB88-vdW": [11.4, 11.7, 11.9], "RPBE": [10.5, 10.9, 11.2], "range": [1.0, 0.9, 0.8], "range_without_RPBE": [1.0, 0.9, 0.8]}}, "from_the_gas": {"about": "Of an ideal gas that is trapped at every collision, and then either leaves or takes this step, on 15 sites a nm².", "collisions_per_site_and_s_at_10_Pa": [6100.0, 5500.0, 5100.0], "log10_chance_per_collision": {"rev-vdW-DF2": [0.0, 0.0, 0.0], "r²SCAN+rVV10": [0.0, 0.0, 0.0], "optB88-vdW": [0.0, 0.0, 0.0], "RPBE": [0.0, 0.0, -0.3], "range": [0.0, 0.0, 0.3], "range_without_RPBE": [0.0, 0.0, 0.0]}}}, "in_rev-vdW-DF2": {"apart": {"Sc(N(CH3)2)3*": "Sc to 3 Sc and 1 Si; N to 1 Sc (×3)", "Sc(N(CH3)2)2*": "Sc to 4 Sc and 1 Si; N to 1 Sc (×2)", "N(CH3)2*": "N to 2 Sc"}, "along_the_path": {"before": {"eV_against_the_top_on_the_structures_mesh": -0.92, "parting_Sc1–N24_Å": 2.21, "bonded": "Sc to 3 Sc and 1 Si; N to 1 Sc (×3)"}, "top": {"eV_against_the_top_on_the_structures_mesh": 0.0, "parting_Sc1–N24_Å": 4.0, "bonded": "Sc to 4 Sc and 1 Si; N to 1 Sc (×3)"}, "after": {"eV_against_the_top_on_the_structures_mesh": -0.11, "parting_Sc1–N24_Å": 4.6, "bonded": "Sc to 3 Sc and 1 Si; N to 1 Sc (×2); N to 2 Sc"}}, "at_the_top": {"bonds_to_the_slab_Å": {"Sc1–Si(s)": [2.59], "Sc1–Sc(s)": [3.16, 3.17, 3.65, 3.67], "N6–Sc(s)": [2.27], "N15–Sc(s)": [2.31], "N24–Sc(s)": [2.16]}, "own_bonds_Å": {"Sc1–C2": 2.66, "Sc1–N6": 2.12, "C2–N6": 1.46, "N6–C7": 1.46, "Sc1–N15": 2.1, "C11–N15": 1.47, "Sc1–C16": 2.67, "N15–C16": 1.46, "C20–N24": 1.46, "N24–C25": 1.46}, "bader_charge_e": -0.8, "bader_charges_e": {"Sc1": 1.44, "C2": 0.26, "N6": -1.21, "C7": 0.31, "C11": 0.31, "N15": -1.21, "C16": 0.28, "C20": 0.31, "N24": -1.17, "C25": 0.32}, "work_function_eV": {"clean": 2.94, "with_it": 2.61}, "d_band_centre_of_the_bonded_atoms_when_clean_eV": 1.38, "largest_move_of_a_slab_atom_Å": 0.29, "wavenumbers_cm-1": "42i 60 65 74 83 84 91 114 125 136 150 159 175 178 189 198 205 213 219 232 239 245 251 265 312 356 376 464 472 478 877 881 916 1025 1037 1040 1059 1061 1065 1103 1104 1105 1111 1116 1118 1191 1195 1197 1363 1370 1377 1384 1387 1392 1402 1408 1410 1414 1420 1429 1434 1438 1443 1445 1460 1472 2689 2730 2755 2801 2805 2824 2834 2842 2853 2855 2891 2893 2897 2900 2942 2948 2948 2965", "structure_Å": "Sc1 0.00 0.00 2.12; C2 1.41 -2.02 3.12; H3 2.02 -1.14 2.79; H4 2.08 -2.88 2.93; H5 1.25 -1.95 4.22; N6 0.15 -2.10 2.38; C7 -0.82 -2.96 3.07; H8 -1.77 -2.96 2.52; H9 -1.02 -2.61 4.10; H10 -0.46 -4.01 3.13; C11 -3.08 0.03 3.07; H12 -3.30 -0.91 2.54; H13 -3.99 0.65 3.08; H14 -2.84 -0.22 4.12; N15 -1.96 0.71 2.41; C16 -1.57 1.91 3.14; H17 -2.19 2.80 2.90; H18 -0.53 2.24 2.84; H19 -1.57 1.76 4.24; C20 3.58 1.52 2.96; H21 2.93 1.18 3.80; H22 4.45 2.02 3.44; H23 3.02 2.28 2.39; N24 3.98 0.42 2.10; C25 4.74 -0.52 2.92; H26 4.14 -0.91 3.77; H27 5.64 -0.04 3.37; H28 5.09 -1.37 2.32; Si(s) 0.35 0.22 -0.43; Sc(s) -2.33 0.76 0.12; Sc(s) 0.65 2.91 -0.01; Sc(s) 3.11 -0.19 0.22; Sc(s) 0.03 -2.47 0.14"}}, "notes": ["Whatever has over nine atoms other than H is in a wider cell than the rest. Each energy is taken against its own cell's clean slab."], "run_times": ["a search for a fragment's poses with the learned potential PET-MAD (116 atoms): 1,643 s on 16 vCPUs (AMD EPYC).", "a search for a step's saddles with the learned potential PET-MAD (116 atoms): 1,917 s on 16 vCPUs (Intel Xeon).", "rev-vdW-DF2 search for a saddle and its ends in our DFT code, with the learned potential PET-MAD choosing the steps, 2 runs (116 atoms): 616 to 10,344 s each on 16 vCPUs (AMD EPYC, Intel Xeon).", "rev-vdW-DF2 relaxation of a slab in our DFT code (88 atoms): 95 s on 16 vCPUs (Intel Xeon).", "rev-vdW-DF2 single point on a slab in our DFT code, with a search for lower electronic states, 3 runs (88 to 116 atoms): 84 to 370 s each on 16 vCPUs (AMD EPYC, Intel Xeon).", "r²SCAN+rVV10 single point on a slab in our DFT code, with a search for lower electronic states, 2 runs (88 to 116 atoms): 121 to 126 s each on 16 vCPUs (AMD EPYC).", "optB88-vdW single point on a slab in our DFT code, with a search for lower electronic states, 2 runs (88 to 116 atoms): 48 to 110 s each on 16 vCPUs (Intel Xeon).", "RPBE single point on a slab in our DFT code, with a search for lower electronic states, 2 runs (88 to 116 atoms): 42 to 43 s each on 16 vCPUs (AMD EPYC, Intel Xeon).", "searches for saddles and their ends with a learned potential, and not DFT (116 atoms): 35 s on one shared H100.", "rev-vdW-DF2 force constants of an adsorbate by finite differences in our DFT code, 5 runs (116 atoms): 531 to 2,203 s each on 16 vCPUs (AMD EPYC, Intel Xeon)."]}